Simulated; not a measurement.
{"formula": "Cs3K3PbI8", "space_group": "R-3m", "property": "Bader charges", "method": {"name": "r²SCAN+rVV10, with Bader's analysis of the density", "program": "our DFT code", "known_error": "In our tests on over 100 crystals, our DFT code's and VASP's mean charges of an element differed by 0.01 e in the median, and by about 0.3 e at most, in perchlorates, where our DFT code's match a calculation with all the electrons."}, "notes": ["Sites are numbered by element in the order of the structure's list, and are given only where an element's atoms differ by 0.05 e or more.", "A Bader charge is not an oxidation state: in a salt it's usually smaller, and in an alloy it also counts how the atoms share the space.", "Our own script averages the atoms' charges, and gives any maximum of the density on a bond between two like atoms of a non-metal or metalloid to those atoms.", "The values leave out spin–orbit coupling.", "The remaining notes are on the crystal's structure and ground state.", "Without spin–orbit coupling, the gap in r²SCAN+rVV10 of a halide of Tl or Pb is typically about 10% too narrow.", "With spin–orbit coupling a gap in r²SCAN+rVV10 is usually too narrow, so it needn't be nearer the real one than the gap without."], "structure": {"cell": {"a": 10.04, "c": 26.423}, "sites": [["Cs", "9d", 0.5, 0, 0.5], ["K", "9e", 0.5, 0, 0], ["Pb", "3a", 0, 0, 0], ["I", "6c", 0, 0, 0.2591], ["I", "18h", 0.1551, 0.8449, 0.0694]], "relaxed_in": "r²SCAN+rVV10", "starting_structure": "a calculated one from the Alexandria database"}, "values": {"mean_charges_e": {"Cs": 0.82, "K": 0.83, "Pb": 1.03, "I": -0.75}, "charges_of_unlike_sites_e": {"I1": -0.82, "I2": -0.72}, "mean_basin_volumes_Å3": {"Cs": 41.1, "K": 23.3, "Pb": 27.4, "I": 59.4}}, "ground_state": {"method": "r²SCAN+rVV10", "program": "our DFT code", "energy_above_hull_meV_per_atom": 38, "magnetic_order": "none"}, "notes_on_the_results": {"notes": ["The basins leave out 10% of the cell, where the density is under 0.001 electrons per bohr³."]}, "run_times": {"this_property": ["Our DFT code, r²SCAN+rVV10 single point with Bader charges (15 atoms, 4×4×4 k-mesh): 79 s on 4 vCPUs (Intel Xeon)."]}}